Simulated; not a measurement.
{"formula": "IrTeSe", "space_group": "P3m1", "property": "one free layer's structure and bands, and the energy to peel it off the crystal", "method": {"name": "r²SCAN+rVV10", "program": "dft", "known_error": "In our tests its exfoliation energies lay within the wide scatter of measurements for three crystals and 35% under the one measurement for a fourth, and of gapless layers only graphene has been compared, whose work function it put 0.3 eV too low."}, "notes": ["Energies are for each Å² that the layer has in the crystal.", "The layer is polar, so its work functions are for its lower face and then its upper one, by the heights in its structure.", "The layer's values leave out spin–orbit coupling.", "The shortest contact between the crystal's layers is Te–Se.", "The layer was relaxed with about 14 Å of vacuum between its images, keeping its symmetry, and wasn't tested for distortions or unstable vibrations. Its cell is converged to about 0.3% by its stress, with any steps made between relaxations in fixed cells.", "The space group and the ground state are the bulk crystal's, as are the sizes of the errors in the later notes, though their warnings about the method hold for the layer too."], "structure": {"free_layer": {"layer_group_in_its_standard_setting": "p3m1", "cell": {"a": 3.72, "b": 3.72, "gamma": 120.0}, "columns": ["element", "x", "y", "height_Å"], "atoms": [["Ir", 0.0, 0.0, -0.184], ["Te", 0.6667, 0.3333, 1.408], ["Se", 0.3333, 0.6667, -1.408]], "relaxed_in": "r²SCAN+rVV10"}, "bulk_crystal": {"cell": {"a": 3.811, "c": 5.243}, "sites": [["Ir", "1a", 0, 0, 0], ["Te", "1b", "1/3", "2/3", 0.2719], ["Se", "1c", "2/3", "1/3", 0.7625]], "relaxed_in": "r²SCAN+rVV10", "starting_structure": "a calculated one from the Alexandria database"}}, "values": {"exfoliation_energy_meV_per_Å2": 45.0, "exfoliation_energy_meV_per_atom": 189, "layer_band_gap_eV": 0.0, "layer_states_at_fermi_level_per_eV_per_atom": 0.67, "layer_work_function_eV": [5.23, 5.0], "layer_step_in_vacuum_level_eV": 0.24, "layer_magnetic_order": "none", "layer_thickness_between_outermost_nuclei_Å": 2.82, "layer_strain_when_freed_percent": -2.4, "layer_spacing_in_the_crystal_Å": 5.24, "shortest_contact_between_layers_Å": 3.38}, "ground_state": {"method": "r²SCAN+rVV10", "program": "dft", "energy_above_hull_meV_per_atom": 96, "magnetic_order": "none"}, "run_times": {"this_property": ["r²SCAN+rVV10 single point, 9 runs (3 atoms): from 9 s (225 k-points, cell with vacuum) to 54 s (2,925 k-points) on 4 vCPUs (AMD EPYC), summing to 4.3 min.", "r²SCAN+rVV10 single point (3 atoms, 2,925 k-points): 24 s on 16 vCPUs (AMD EPYC).", "r²SCAN+rVV10 relaxation in a fixed cell, 4 runs (3 atoms, 225 k-points, cell with vacuum): from 14 s to 17 s (both of those: 4 steps) on 4 vCPUs (AMD EPYC), summing to 62 s.", "r²SCAN+rVV10 single point with band energies (3 atoms, 225 k-points, bands at 128 k-points, cell with vacuum): 18 s on 4 vCPUs (AMD EPYC).", "Together these used 29 vCPU-minutes."]}}